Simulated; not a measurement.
{"formula": "SrMgNiGe2", "space_group": "I-4m2", "property": "orbital make-up of the electronic states", "method": {"name": "r²SCAN, with Löwdin's projections of the states", "program": "our DFT code", "known_error": "In our tests on 61 crystals, our DFT code and VASP agreed within 0.05 eV on a centre and 1 point on a share nine times in ten, but another choice of orbitals often changes a share by 10 to 60% of itself, and typically moves a centre by 0.1 eV, or by 0.3 for an early metal's d and 0.7 for a metal's p."}, "notes": ["Our DFT code projects the states on free atoms' orbitals, made orthogonal by Löwdin's method, and our own script averages over energy, so counts and shares are approximate.", "A shell's centre is the mean energy of the middle 80% of its filled states, over all its element's atoms, and its marks are the means around their 10% and 90% points. Its count includes its share of the bonds, so a formally empty shell has one too.", "Energies are from the Fermi level, and states are counted down to −12 eV, or −17 for Ge 4s and Ge 4p. A shell may have gaps between its marks, so its centre is a mean and needn't be a level. Weight in a distant band can pull a mark far out, and the centre too.", "Densities of states are of both spins, and are converged to about 5%, except beside narrow peaks and in dips. Those at the Fermi level are averaged over about 0.1 eV, so beside a steep edge they take in its tail.", "The rest of the states lies in shells that aren't named, such as most elements' outer s, or in no orbital, as between the atoms. Most metals' empty p shells aren't projected on, so their neighbours' counts and shares take in part of that weight.", "The empty d shell of Sr is projected on for the shares, and not for the counts.", "The d shell of Sr is wide enough to take in part of the neighbours' states, so its weight at the Fermi level can be too high."], "structure": {"cell": {"a": 4.262, "c": 10.918}, "sites": [["Sr", "2a", 0, 0, 0], ["Mg", "2c", 0, 0.5, 0.25], ["Ni", "2d", 0, 0.5, 0.75], ["Ge", "4e", 0, 0, 0.3819]], "relaxed_in": "r²SCAN", "starting_structure": "a calculated one from the Open Quantum Materials Database"}, "values": {"filled_shells": {"Ni 3d": {"electrons_per_atom": 9.0, "centre_eV": -1.34, "lower_mark_eV": -2.4, "upper_mark_eV": -0.5}, "Ge 4s": {"electrons_per_atom": 1.6, "centre_eV": -8.53, "lower_mark_eV": -9.9, "upper_mark_eV": -4.6}, "Ge 4p": {"electrons_per_atom": 3.7, "centre_eV": -2.42, "lower_mark_eV": -4.9, "upper_mark_eV": -0.5}}, "states_at_the_fermi_level_per_eV_per_atom": 0.45, "mean_states_per_eV_per_atom_in_ranges_from_the_fermi_level": {"−1.5 to 0 eV": 1.08, "−0.3 to 0 eV": 0.63, "0 to 0.3 eV": 0.34, "0 to 1.5 eV": 0.26}, "shares_at_the_fermi_level_percent": {"Ni 3d": 38, "Ge 4p": 38, "Sr 4d": 14, "Ge 4s": 3, "the rest": 7}, "states_at_the_fermi_level_per_eV_per_atom_of_its_element": {"Sr 4d": 0.31, "Ni 3d": 0.86, "Ge 4s": 0.033, "Ge 4p": 0.43}}, "ground_state": {"method": "r²SCAN", "program": "our DFT code", "energy_above_hull_meV_per_atom": 89, "magnetic_order": "none"}, "notes_on_the_results": {"notes": ["Within 1.5 eV of the Fermi level the density of states, per eV and atom and averaged over about 0.1 eV, is highest (1.68) at −1.00 eV. It stays above half of that from −2.28 to −0.38 eV, which reaches beyond those 1.5 eV. Within 1.5 eV of the Fermi level it is lowest (0.19) at +1.25 eV."]}, "run_times": {"this_property": ["Our DFT code, r²SCAN single point with density of states, 2 runs (5 atoms, 9×9×9 k-mesh, 17×17×17 k-mesh for the density of states): 50 to 51 s each on 4 vCPUs (AMD EPYC).", "Of these, the runs added for the analysis of the shells (methods run: r²SCAN) used 3.3 vCPU-minutes.", "Of these, the runs added for the analysis of the Fermi level (methods run: r²SCAN) used 3.4 vCPU-minutes.", "A calculation may also rest on runs that weren't added for it."]}}